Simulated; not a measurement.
{"formula": "Nb2MnRu3", "space_group": "P6_3/mmc", "property": "orbital make-up of the electronic states", "method": {"name": "r²SCAN, with Löwdin's projections of the states", "program": "our DFT code", "known_error": "In our tests on 61 crystals, our DFT code and VASP agreed within 0.05 eV on a centre and 1 point on a share nine times in ten, but another choice of orbitals often changes a share by 10 to 60% of itself, and typically moves a centre by 0.1 eV, or by 0.3 for an early metal's d and 0.7 for a metal's p."}, "notes": ["Our DFT code projects the states on free atoms' orbitals, made orthogonal by Löwdin's method, and our own script averages over energy, so counts and shares are approximate.", "A shell's centre is the mean energy of the middle 80% of its filled states, over all its element's atoms, and its marks are the means around their 10% and 90% points. Its count includes its share of the bonds, so a formally empty shell has one too.", "Energies are from the Fermi level, and states are counted down to −12 eV, or −17 for Nb 4d. A shell may have gaps between its marks, so its centre is a mean and needn't be a level. Weight in a distant band can pull a mark far out, and the centre too.", "Densities of states are of both spins, and are converged to about 5%, except beside narrow peaks and in dips. Those at the Fermi level are averaged over about 0.1 eV, so beside a steep edge they take in its tail.", "The rest of the states lies in shells that aren't named, such as most elements' outer s, or in no orbital, as between the atoms. Most metals' empty p shells aren't projected on, so their neighbours' counts and shares take in part of that weight.", "The remaining notes are on the crystal's structure and ground state.", "r²SCAN can give a metal moments that are too large, or that the real one lacks, and can choose the wrong order."], "caution": "The crystal's structure or ground state is in some doubt; see the notes after the results.", "structure": {"cell": {"a": 5.152, "c": 7.885}, "sites": [["Nb", "4f", "1/3", "2/3", 0.0638], ["Mn", "2a", 0, 0, 0], ["Ru", "6h", 0.8287, 0.6574, 0.25]], "relaxed_in": "r²SCAN", "starting_structure": "a calculated one from the Open Quantum Materials Database"}, "values": {"filled_shells": {"Nb 4d": {"electrons_per_atom": 4.1, "centre_eV": -2.39, "lower_mark_eV": -4.8, "upper_mark_eV": -0.4}, "Mn 3d": {"electrons_per_atom": 5.6, "centre_eV": -2.63, "lower_mark_eV": -4.6, "upper_mark_eV": -0.7}, "Ru 4d": {"electrons_per_atom": 7.2, "centre_eV": -3.1, "lower_mark_eV": -5.1, "upper_mark_eV": -0.7}}, "states_at_the_fermi_level_per_eV_per_atom": 1.03, "mean_states_per_eV_per_atom_in_ranges_from_the_fermi_level": {"−1.5 to 0 eV": 1.06, "−0.3 to 0 eV": 1.14, "0 to 0.3 eV": 1.01, "0 to 1.5 eV": 0.95}, "shares_at_the_fermi_level_percent": {"Ru 4d": 49, "Nb 4d": 33, "Mn 3d": 10, "the rest": 8}, "states_at_the_fermi_level_per_eV_per_atom_of_its_element": {"Nb 4d": 1.03, "Mn 3d": 0.64, "Ru 4d": 1.01}}, "ground_state": {"method": "r²SCAN", "program": "our DFT code", "energy_above_hull_meV_per_atom": 181, "magnetic_order": "antiferromagnetic"}, "notes_on_the_results": {"notes": ["Within 1.5 eV of the Fermi level the density of states, per eV and atom and averaged over about 0.1 eV, is highest (1.18) at +0.50 eV. Within 1.5 eV of the Fermi level it is lowest (0.76) at +1.10 eV.", "The remaining notes are on the crystal's structure and ground state.", "A non-collinear magnetic order, of which none was calculated, is likely to be lower."]}, "run_times": {"this_property": ["Our DFT code, r²SCAN single point with density of states (24 atoms, 140 k-points, 936-point k-mesh for the density of states, spin-polarised): 3.3 min on 16 vCPUs (Intel Xeon)."]}}